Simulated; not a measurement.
{"material": "amorphous SiO₂/largely crystalline HfO₂ with an oxide layer of 50% Mg and 50% U", "family": "dipole layers between amorphous silica and largely crystalline hafnia", "design": {"dopant": "U", "codopant": "Mg", "share": 50}, "added_cations_1e14_per_cm2": {"Mg": 3.63, "U": 3.63}, "method": "Learned potentials made this structure. NEP89 quenched the two films, and PET-MAD relaxed them, and then, with every mass set to 25 u, melted the middle of the stack at 5000 K, held it at 3200 K for 4.5 ps, cooled it to 1400 K in 9 ps and then to 100 K, and relaxed it. r²SCAN at 500 eV (PAW, Γ point, dipole correction) then relaxed it for up to 12 steps, towards 0.12 eV/Å. Atoms tagged 0 stayed where the potentials put them, and those tagged 2 moved as one body. The undoped stacks' and crystalline oxides' values were calculated beforehand in the DFT code, with the same PAW files. A threshold shift is the vacuum step of a blank, which is the same stack with a layer of HfO₂, less this stack's.", "check_against_measurements": "This method missed its check: for six elements, differences between mean shifts were 0.32 V off, where 0.25 was allowed and predicting no change gives 0.44. That supports a large change's direction, and not its size. The other quantities are unchecked. No measured shift was compared for U.", "limits": "There is no silicon channel, gate metal or fixed charge, and the layer was put at the interface by hand. The potentials have no explicit long-range electrostatics. PET-MAD's energies favour large dipoles more than r²SCAN's do, so it probably exaggerates differences between layers. The slab's free faces can set its gap. The melt's height is fixed by an assumed volume for each oxide, which the added thickness mostly repeats.", "note": "This is one small glass. Its step scatters from glass to glass by 0.6 to 1.2 V, depending on the layer, so only the mean of many is a prediction. A state's shares are as the DFT code divides it among the atoms, and another division would give other shares.", "zero_of_the_shifts": "The blank only adds HfO₂ to HfO₂, which should shift nothing, yet its vacuum step lies 0.26 ± 0.05 V from that of the stack with no layer, for an unknown cause. So the zero of these shifts is unsure by about that much, and those from the blank were mostly more negative than the measured ones.", "threshold_shift_of_all_cells_V": {"mean": -0.366, "standard_error": 0.068, "cells": 126, "mean_from_the_stack_with_no_layer": -0.092}, "r2SCAN": {"vacuum_step_hafnia_less_silica_eV": -0.925, "slab_gap_eV": 0.817, "highest_filled_state_shares": {"O": 0.95, "Si": 0.0, "Hf": 0.05, "U": 0.0, "Mg": 0.0}, "lowest_empty_state_shares": {"O": 0.12, "Si": 0.0, "Hf": 0.0, "U": 0.88, "Mg": 0.0}, "threshold_shift_V": -0.026, "largest_force_left_eV_per_angstrom": 0.105, "dopants": {"Mg": {"effective_coordination_number": 4.03, "oxygen_bond_angstrom": 1.996, "share_of_its_oxygens_on_Si": 1.0, "share_of_its_oxygens_on_Hf": 0.08}, "U": {"effective_coordination_number": 4.78, "oxygen_bond_angstrom": 2.036, "share_of_its_oxygens_on_Si": 0.26, "share_of_its_oxygens_on_Hf": 0.58}}, "Si_O_Si_bridges": 38, "oxygens_on_one_Si": 20, "O_O_bonds": 0}, "structure_from_the_learned_potentials": {"cell_angstrom": [10.5, 10.5, 29.0], "elements": "O O O O Si O O Si O O O Si O O Si O O Si O O O O O O O O O O Si O Si O Si O O Si O Si O O O O Si O Si O O Si O O Si Si Si O O Si O O O O O Si Si O Si Si O Si Si Si O O O O O O O O O O Hf Hf Hf Hf Hf O Hf O O Hf Hf O O O O O O O O Hf O O O Hf Hf O Hf O O Hf Hf O Hf O O Hf O O O O O O Hf O O Hf Hf Hf O O Hf Hf Hf O Hf O O O O O O O O O O O U O U O Mg O O O O O U O Mg Mg O O O U O O Mg O", "tags": "010000101011000010001100101101100111011101101010101010001111111000110110212121212221211122121222221122121221111222212111122112112111222211111221111111111111111111111111", "positions_angstrom": [[1.927, 1.31, 7.534], [10.088, 9.474, 15.425], [3.949, 4.829, 5.763], [0.362, 1.265, 5.413], [1.901, 1.433, 5.901], [4.692, 8.739, 5.279], [4.899, 8.456, 12.072], [2.369, 4.428, 5.893], [1.949, 1.501, 12.082], [0.579, 6.617, 7.337], [10.35, 6.116, 11.756], [3.831, 7.904, 10.984], [9.398, 4.539, 7.114], [5.057, 4.369, 7.964], [8.849, 8.543, 5.959], [2.846, 0.21, 5.387], [7.634, 3.889, 17.835], [0.757, 1.27, 8.65], [10.086, 7.746, 5.237], [2.122, 8.178, 5.758], [0.893, 2.303, 14.356], [8.468, 4.359, 11.034], [7.41, 8.107, 5.326], [7.438, 3.297, 8.339], [5.832, 2.857, 10.339], [5.612, 6.641, 6.572], [4.715, 7.894, 9.524], [2.404, 8.719, 10.968], [5.364, 5.053, 6.533], [0.196, 3.442, 12.08], [3.359, 4.906, 11.982], [6.166, 9.104, 7.397], [8.04, 3.655, 6.862], [2.654, 3.844, 10.977], [0.114, 5.015, 9.436], [9.203, 8.021, 9.089], [9.86, 1.13, 7.846], [2.127, 1.451, 13.723], [8.238, 0.822, 11.253], [0.79, 2.428, 9.772], [2.357, 2.89, 5.339], [10.21, 9.5, 11.623], [6.326, 7.919, 12.791], [6.804, 4.389, 6.052], [1.435, 2.795, 11.225], [1.598, 4.3, 7.348], [8.226, 9.004, 9.949], [5.981, 8.136, 6.089], [1.014, 6.583, 15.066], [1.528, 5.65, 5.138], [8.565, 9.762, 11.42], [9.491, 1.085, 6.259], [6.105, 3.882, 9.147], [8.904, 10.156, 5.807], [3.611, 9.394, 7.585], [0.962, 7.053, 5.82], [6.761, 6.602, 11.996], [0.239, 8.087, 9.536], [8.625, 6.58, 9.626], [1.073, 10.468, 9.542], [6.209, 5.261, 9.924], [1.101, 10.012, 15.649], [6.836, 1.733, 13.802], [8.875, 8.168, 7.533], [4.966, 9.235, 8.476], [0.256, 5.11, 7.852], [7.526, 9.022, 12.441], [9.484, 5.453, 10.521], [3.306, 9.262, 5.985], [0.91, 9.211, 10.515], [5.284, 10.396, 9.488], [8.444, 2.309, 6.039], [2.512, 6.582, 23.8], [5.685, 4.523, 15.609], [2.508, 1.332, 23.803], [6.085, 5.115, 20.209], [6.01, 9.022, 23.858], [3.972, 5.749, 17.776], [4.257, 1.372, 21.848], [6.545, 2.093, 15.38], [9.51, 5.21, 22.328], [4.26, 2.625, 23.432], [0.761, 7.874, 23.43], [2.585, 6.933, 16.458], [7.759, 7.875, 23.43], [9.162, 6.786, 14.087], [0.74, 6.491, 19.554], [5.61, 0.11, 19.906], [7.759, 1.374, 21.848], [0.76, 2.624, 23.431], [2.719, 4.085, 18.335], [2.51, 9.022, 23.862], [0.722, 3.306, 18.187], [0.761, 4.096, 22.042], [0.756, 1.373, 21.846], [2.51, 3.773, 23.86], [9.508, 6.579, 23.8], [7.757, 6.624, 21.846], [3.794, 6.096, 15.141], [3.934, 4.041, 14.768], [6.008, 6.581, 23.8], [9.51, 3.77, 23.854], [7.666, 5.888, 16.078], [2.512, 10.46, 22.333], [0.412, 2.283, 19.954], [6.01, 1.332, 23.803], [6.01, 5.211, 22.329], [2.4, 2.803, 19.992], [9.521, 5.516, 20.119], [7.656, 3.792, 15.904], [0.497, 2.769, 16.244], [7.759, 9.347, 22.042], [6.01, 10.461, 22.333], [9.51, 9.019, 23.854], [6.01, 3.772, 23.857], [7.947, 4.36, 19.662], [4.258, 6.622, 21.843], [4.311, 8.143, 16.605], [6.067, 7.25, 18.25], [0.106, 0.53, 19.251], [1.144, 8.327, 19.39], [4.26, 4.095, 22.043], [4.259, 7.873, 23.43], [4.399, 3.039, 18.51], [4.03, 8.311, 19.41], [7.76, 2.625, 23.431], [4.039, 1.501, 19.709], [4.664, 6.394, 19.532], [4.26, 9.345, 22.044], [2.578, 5.528, 20.075], [5.704, 6.634, 16.022], [1.658, 10.028, 18.6], [9.511, 10.46, 22.331], [0.764, 9.347, 22.044], [2.51, 5.21, 22.33], [7.759, 4.097, 22.041], [5.993, 10.427, 16.884], [8.451, 10.472, 17.867], [9.857, 4.418, 15.33], [3.564, 0.277, 18.096], [2.332, 4.852, 13.305], [9.51, 1.328, 23.803], [0.759, 6.621, 21.846], [8.006, 0.51, 14.197], [2.536, 0.155, 20.303], [7.741, 8.557, 16.097], [9.34, 7.242, 15.944], [9.07, 2.868, 20.145], [8.164, 0.177, 16.119], [1.922, 10.413, 14.304], [5.976, 1.026, 10.873], [6.047, 7.603, 14.335], [7.631, 3.098, 13.294], [5.804, 1.143, 12.794], [4.707, 4.468, 12.753], [9.055, 2.185, 16.236], [0.248, 5.218, 13.592], [2.459, 3.766, 16.246], [6.533, 4.558, 11.8], [6.643, 7.034, 10.099], [1.441, 5.898, 17.777], [3.474, 2.18, 14.184], [1.77, 8.869, 16.632], [5.203, 9.326, 18.183], [9.665, 7.239, 17.768], [1.065, 0.778, 16.702], [8.857, 2.612, 11.772], [3.427, 6.356, 11.28]]}, "structure_after_r2SCAN": {"cell_angstrom": [10.5, 10.5, 29.0], "elements": "O O O O Si O O Si O O O Si O O Si O O Si O O O O O O O O O O Si O Si O Si O O Si O Si O O O O Si O Si O O Si O O Si Si Si O O Si O O O O O Si Si O Si Si O Si Si Si O O O O O O O O O O Hf Hf Hf Hf Hf O Hf O O Hf Hf O O O O O O O O Hf O O O Hf Hf O Hf O O Hf Hf O Hf O O Hf O O O O O O Hf O O Hf Hf Hf O O Hf Hf Hf O Hf O O O O O O O O O O O U O U O Mg O O O O O U O Mg Mg O O O U O O Mg O", "tags": "010000101011000010001100101101100111011101101010101010001111111000110110212121212221211122121222221122121221111222212111122112112111222211111221111111111111111111111111", "positions_angstrom": [[1.927, 1.31, 7.534], [9.99, 9.647, 15.291], [3.949, 4.829, 5.763], [0.362, 1.265, 5.413], [1.901, 1.433, 5.901], [4.692, 8.739, 5.279], [4.86, 8.598, 12.061], [2.369, 4.428, 5.893], [1.939, 1.623, 11.99], [0.579, 6.617, 7.337], [10.488, 6.316, 11.656], [3.825, 7.998, 10.974], [9.398, 4.539, 7.114], [5.057, 4.369, 7.964], [8.849, 8.543, 5.959], [2.846, 0.21, 5.387], [7.47, 4.111, 17.716], [0.757, 1.27, 8.65], [10.086, 7.746, 5.237], [2.122, 8.178, 5.758], [0.815, 2.426, 14.234], [8.511, 4.608, 11.222], [7.41, 8.107, 5.326], [7.438, 3.297, 8.339], [5.841, 2.946, 10.362], [5.612, 6.641, 6.572], [4.715, 7.919, 9.525], [2.393, 8.786, 10.99], [5.364, 5.053, 6.533], [0.194, 3.581, 11.991], [3.306, 5.01, 11.917], [6.166, 9.104, 7.397], [8.04, 3.655, 6.862], [2.632, 3.959, 10.89], [0.067, 5.054, 9.432], [9.219, 8.146, 9.081], [9.86, 1.13, 7.846], [2.083, 1.603, 13.628], [8.268, 0.947, 11.265], [0.771, 2.502, 9.696], [2.357, 2.89, 5.339], [10.206, 9.549, 11.641], [6.291, 8.057, 12.746], [6.804, 4.389, 6.052], [1.415, 2.908, 11.13], [1.598, 4.3, 7.348], [8.283, 9.194, 9.888], [5.981, 8.136, 6.089], [0.923, 6.751, 14.892], [1.528, 5.65, 5.138], [8.58, 9.883, 11.389], [9.491, 1.085, 6.259], [6.125, 3.918, 9.13], [8.904, 10.156, 5.807], [3.611, 9.394, 7.585], [0.962, 7.053, 5.82], [6.65, 6.712, 11.964], [0.263, 8.179, 9.503], [8.63, 6.733, 9.676], [1.093, 10.538, 9.601], [6.327, 5.315, 9.846], [1.015, 10.184, 15.514], [6.739, 1.884, 13.738], [8.875, 8.168, 7.533], [4.966, 9.235, 8.476], [0.256, 5.11, 7.852], [7.512, 9.122, 12.365], [9.503, 5.608, 10.509], [3.306, 9.262, 5.985], [0.906, 9.267, 10.537], [5.278, 10.403, 9.487], [8.444, 2.309, 6.039], [2.363, 6.893, 23.614], [5.642, 4.741, 15.508], [2.358, 1.643, 23.616], [5.915, 5.426, 20.025], [5.86, 9.333, 23.672], [3.884, 6.012, 17.607], [4.108, 1.683, 21.662], [6.456, 2.287, 15.313], [9.361, 5.522, 22.142], [4.111, 2.936, 23.246], [0.612, 8.185, 23.244], [2.534, 7.15, 16.293], [7.609, 8.186, 23.244], [9.138, 6.77, 13.872], [0.559, 6.787, 19.357], [5.484, 0.409, 19.684], [7.61, 1.686, 21.661], [0.611, 2.935, 23.245], [2.593, 4.366, 18.19], [2.361, 9.333, 23.676], [0.61, 3.596, 18.017], [0.612, 4.407, 21.856], [0.607, 1.684, 21.66], [2.361, 4.084, 23.674], [9.359, 6.89, 23.614], [7.608, 6.935, 21.659], [3.743, 6.284, 14.991], [3.876, 4.213, 14.702], [5.859, 6.892, 23.614], [9.361, 4.081, 23.667], [7.661, 6.105, 15.975], [2.363, 10.772, 22.147], [0.29, 2.569, 19.78], [5.86, 1.643, 23.616], [5.86, 5.522, 22.143], [2.284, 3.109, 19.83], [9.365, 5.787, 19.932], [7.575, 3.986, 15.806], [0.437, 2.945, 16.114], [7.61, 9.658, 21.856], [5.861, 10.772, 22.146], [9.361, 9.33, 23.667], [5.861, 4.084, 23.671], [7.794, 4.62, 19.54], [4.108, 6.933, 21.657], [4.226, 8.382, 16.41], [5.932, 7.556, 18.111], [0.002, 0.833, 19.035], [0.959, 8.62, 19.265], [4.11, 4.406, 21.857], [4.11, 8.184, 23.244], [4.259, 3.292, 18.285], [3.835, 8.611, 19.199], [7.611, 2.936, 23.245], [3.914, 1.789, 19.529], [4.468, 6.697, 19.415], [4.111, 9.656, 21.857], [2.451, 5.84, 19.88], [5.614, 6.822, 15.962], [1.542, 10.275, 18.456], [9.362, 10.771, 22.144], [0.614, 9.658, 21.858], [2.361, 5.521, 22.144], [7.61, 4.408, 21.855], [5.902, 10.574, 16.573], [8.215, 10.685, 17.822], [9.816, 4.572, 15.167], [3.48, 0.522, 17.891], [2.238, 5.017, 13.214], [9.361, 1.639, 23.617], [0.61, 6.932, 21.66], [7.91, 0.681, 14.136], [2.404, 0.47, 20.107], [7.738, 8.715, 16.03], [9.26, 7.463, 15.829], [8.956, 3.148, 19.988], [8.045, 0.421, 16.066], [1.865, 10.56, 14.188], [5.928, 1.094, 10.841], [6.06, 7.789, 14.303], [7.541, 3.241, 13.239], [5.714, 1.261, 12.752], [4.638, 4.563, 12.704], [8.969, 2.402, 16.181], [0.154, 5.413, 13.468], [2.335, 4.012, 16.094], [6.494, 4.663, 11.778], [6.62, 7.102, 10.063], [1.335, 6.189, 17.595], [3.408, 2.348, 14.124], [1.659, 9.044, 16.496], [5.084, 9.594, 17.996], [9.55, 7.443, 17.687], [0.958, 0.956, 16.551], [8.836, 2.749, 11.768], [3.436, 6.448, 11.231]]}, "run_times": ["melt and quench of 2 cells with the learned potential PET-MAD, 64 runs (168 atoms): 2,465 to 4,937 s each on 4 vCPUs (AMD EPYC, Intel Xeon).", "r²SCAN relaxation, 128 runs (168 atoms): 427 to 2,432 s each on 16 vCPUs (AMD EPYC, Intel Xeon).", "HSE06 single point, 4 runs (168 atoms): 837 to 1,033 s each on 16 vCPUs (AMD EPYC)."]}